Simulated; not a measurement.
{"conductor": "Ru (hcp)", "boundary": "(21-34) twin boundary", "disorientation_deg": 82, "series": ["The resistance of grain boundaries in Ru (hcp): twins by 180° about the boundary's normal", "The resistance of the (21-34) twin boundary in hcp conductors"], "method": "Landauer transmission at zero bias between two semi-infinite perfect crystals, from plane-wave PAW DFT in our DFT code, in r²SCAN, PBEsol and LAK (the meta-GGA of Lebeda, Aschebrock and Kümmel), all on one structure. The junction's potential comes from a slab of 142 atoms, with about 15 Å or more of each crystal, k-points that span 38 Å or more, a Gaussian smearing of 0.1 eV and no search for lower electronic states. The program then solved that slab again with Fermi–Dirac occupations at 300 K, on k-points that it chose for an error of 1% in the resistance (130 inequivalent ones in r²SCAN, where the table of runs counts the first run's). Each crystal's potential comes from a bulk run of its own. The plane waves fade out smoothly around 450 eV in r²SCAN, 360 eV in PBEsol and 570 eV in LAK. The conductance per area, G, is averaged over the electrons' energies at 300 K, with the atoms at rest, and is summed over 410 inequivalent k-points in r²SCAN, which the program refined. With G₁ and G₂ the perfect crystals' ballistic conductances, the specific resistance is 1/G − (1/G₁ + 1/G₂)/2, a formula that takes the arriving electrons' directions to be randomised. 1 fΩ m² is 10⁻¹⁵ Ω m².", "structure_found_by": "The clean boundary is flat, ordered and at 0 K. 680 trials on interatomic potentials, ranked by the learned potential PET-MAD, proposed its forms. r²SCAN relaxed the best in a periodic bicrystal, whose boundaries are about 13 Å apart, and this is the lowest that ended soundly, or the simplest that ties with it. It was then set between two perfect crystals at r²SCAN's lattice, which were held at the offset of that bicrystal's grains, and r²SCAN relaxed the 19 Å between them again, in a slab with about 7 Å or more of each.", "tests": "On 15 ordered grain boundaries in 11 conductors, 25 Å of each crystal in the slab changed the resistance by at most 0.5%. Relaxing a region about 10 Å thicker around each of those boundaries changed its resistance by at most 2%. As a second code, SIESTA with TBtrans repeated 200 of our smaller ordered boundaries in PBEsol, on the same structures and by the same formula. Of those, 95 had a guest, and 183 were drawn at random. It gave no result on 2 more. Our DFT code's whole resistance differed from SIESTA's by a median 1.3%, and by at most 20%.", "lab_check": "This method missed its lab check. As a share of what measured polycrystals show for each boundary crossed, which is itself uncertain by up to twofold, the median resistance of clean coincidence boundaries was about 90% in Al, 20% in Cu and 20% in Ni. Against less certain measurements it was about 50% in Au and 80% in Mo. Aluminium's coherent twin resisted 9 times as much as in its one measurement, in each of two programs. Earlier studies by this method missed too, as real boundaries in bulk metals resisted more than the calculated ones.", "results": {"r²SCAN": {"specific_resistance_fOhm_m2": 0.632, "conductance_per_fOhm_m2": 0.8238, "perfect_crystal's_ballistic_conductance_per_fOhm_m2": 1.72, "percent_of_channels_reflected": 52.1, "program's_estimate_of_the_k_sum's_error_in_the_conductance_percent": 0.7}, "PBEsol": {"specific_resistance_fOhm_m2": 0.635, "conductance_per_fOhm_m2": 0.82, "perfect_crystal's_ballistic_conductance_per_fOhm_m2": 1.71, "percent_of_channels_reflected": 52.0, "program's_estimate_of_the_k_sum's_error_in_the_conductance_percent": 0.7}, "LAK": {"specific_resistance_fOhm_m2": 0.635, "conductance_per_fOhm_m2": 0.8228, "perfect_crystal's_ballistic_conductance_per_fOhm_m2": 1.72, "percent_of_channels_reflected": 52.2, "program's_estimate_of_the_k_sum's_error_in_the_conductance_percent": 0.7}}, "range_across_methods_as_percent_of_their_mean": 0.5, "resistivity_that_one_such_boundary_across_a_line_every_10_nm_would_add_uOhm_cm": {"r²SCAN": 6.32, "PBEsol": 6.35, "LAK": 6.35}, "copper_calculated_likewise": {"boundary": "Σ5 (210)[001] symmetric tilt boundary", "specific_resistance_fOhm_m2": {"r²SCAN": 0.142, "PBEsol": 0.14, "LAK": 0.146}, "this_boundary's_over_that": {"r²SCAN": 4.5, "PBEsol": 4.5, "LAK": 4.3}}, "the_boundary": {"about": "In r²SCAN, for the clean boundary in the periodic bicrystal. A bond joins atoms within 3.24 Å. An atom is disturbed if its neighbours lie, as a root mean square, over a tenth of the shortest bond from their places in either grain.", "lattice_constants_A": [2.704, 2.704, 4.262], "energy_J_m2": 2.017, "excess_volume_A3_per_A2": 0.31, "repeat's_area_A2": 39.6, "the_boundary's_plane_is": "a mirror", "disturbed_atoms_per_nm2": 25.2, "net_bonds_missing_per_nm2": 7.6, "shortest_distances_A": {"bicrystal": {"Ru–Ru": 2.41}, "bulk": {"Ru–Ru": 2.64}}}, "its_electrons": {"method": "r²SCAN", "percent_reflected_at_0.15_eV_below_the_Fermi_level_at_it_and_0.15_eV_above": [52, 52, 52], "least_and_most_Bader_charge_e": {"between_the_crystals": {"Ru": [-0.03, 0.04]}, "in_the_lower_crystal": {"Ru": 0.0}}}, "structure": {"repeat_in_the_plane_A": [[6.3328, 0.0, 0.0], [-2.8688, 6.2599, 0.0]], "lower_crystal": {"fills_the_heights_below_A": 3.217, "vectors_A": [[-6.3328, 0.0, 0.0], [2.8688, -6.2599, 0.0], [1.732, 1.9618, 0.6809]], "atoms_A": [["Ru", 5.038, 3.637, 4.465], ["Ru", 3.027, 2.998, 6.054]]}, "atoms_between_A": [["Ru", -0.435, 1.407, 3.329], ["Ru", 3.309, 1.672, 3.788], ["Ru", 1.304, 3.368, 4.007], ["Ru", -1.288, 3.636, 4.459], ["Ru", 3.031, 5.333, 4.688], ["Ru", 0.441, 5.596, 5.148], ["Ru", 1.297, 1.031, 5.379], ["Ru", 5.04, 1.3, 5.825], ["Ru", 3.027, 3.001, 6.042], ["Ru", 0.447, 3.255, 6.509], ["Ru", -1.567, 4.952, 6.738], ["Ru", 2.173, 5.226, 7.18], ["Ru", 3.025, 0.673, 7.416], ["Ru", 0.447, 0.911, 7.897], ["Ru", 4.776, 2.598, 8.091], ["Ru", 2.173, 2.898, 8.524], ["Ru", 0.153, 4.626, 8.748], ["Ru", 3.914, 4.798, 9.224], ["Ru", 4.767, 0.236, 9.483], ["Ru", 2.183, 0.576, 9.949], ["Ru", 0.151, 2.302, 10.127], ["Ru", 3.867, 2.439, 10.556], ["Ru", 1.908, 4.215, 10.842], ["Ru", -0.623, 4.546, 11.242], ["Ru", -2.733, 6.219, 11.357], ["Ru", 3.888, 0.037, 12.562], ["Ru", 3.679, 3.827, 12.562], ["Ru", -0.681, 2.155, 12.562], ["Ru", 1.963, 1.883, 12.562], ["Ru", -2.733, 6.219, 13.768], ["Ru", -0.623, 4.546, 13.882], ["Ru", 1.908, 4.215, 14.282], ["Ru", 3.867, 2.439, 14.568], ["Ru", 0.151, 2.302, 14.997], ["Ru", 2.183, 0.576, 15.175], ["Ru", 4.767, 0.236, 15.642], ["Ru", 3.914, 4.798, 15.9], ["Ru", 0.153, 4.626, 16.377], ["Ru", 2.173, 2.898, 16.6], ["Ru", 4.776, 2.598, 17.034], ["Ru", 0.447, 0.911, 17.227], ["Ru", 3.025, 0.673, 17.708], ["Ru", 2.173, 5.226, 17.944], ["Ru", -1.567, 4.952, 18.386], ["Ru", 0.447, 3.255, 18.615], ["Ru", 3.027, 3.001, 19.082], ["Ru", 5.04, 1.3, 19.299], ["Ru", 1.297, 1.031, 19.746], ["Ru", 0.441, 5.596, 19.977], ["Ru", 3.031, 5.333, 20.436], ["Ru", -1.288, 3.636, 20.666], ["Ru", 1.304, 3.368, 21.117], ["Ru", 3.309, 1.672, 21.336], ["Ru", -0.435, 1.407, 21.795]], "upper_crystal": {"fills_the_heights_above_A": 21.907, "vectors_A": [[6.3328, 0.0, 0.0], [-2.8688, 6.2599, 0.0], [-1.732, -1.9618, 0.6809]], "atoms_A": [["Ru", -1.574, 2.623, 17.028], ["Ru", 0.437, 3.262, 18.616]]}}, "run_times": ["r²SCAN relaxation between two leads, in our DFT code (96 atoms): 12 s on one H200.", "r²SCAN transmission in our DFT code (142 atoms): 325 s on one H200.", "PBEsol transmission in our DFT code (142 atoms): 246 s on one H200.", "LAK transmission in our DFT code (142 atoms): 447 s on one H200."]}